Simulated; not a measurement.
{"formula": "NpTaO5", "space_group": "C2/c", "property": "altermagnetism and spin splitting", "method": {"name": "r²SCAN+U (U = 1 eV on Np)", "program": "dft", "known_error": "Its classing of a given order agreed with a second analysis for all 137 antiferromagnets in our tests, so it is as sure as the calculated order and structure."}, "notes": ["These values belong to the calculated collinear order, which may well not be the real one, and another order would have others.", "The values leave out spin–orbit coupling.", "The remaining notes are on the crystal's structure and ground state.", "The moments on neptunium are the spins alone, without the orbital moment, which opposes the spin and is usually as large or larger. The real moments on neptunium, and their order, may be quite different, or they may vanish.", "With spin–orbit coupling a gap in r²SCAN+U is usually too narrow, so it needn't be nearer the real one than the gap without.", "r²SCAN+U can choose the wrong magnetic order, or give one to a crystal that really has none."], "caution": "The crystal's structure or ground state is in some doubt; see the notes after the results.", "values": {"is_altermagnet": false, "largest_spin_moment_within_a_sphere_μB": 1.71}, "structure": {"cell": {"a": 8.785, "b": 6.477, "c": 7.615, "beta": 115.73}, "sites": [["Np", "4e", 0, 0.4607, 0.25], ["Ta", "4a", 0, 0, 0], ["O", "4e", 0, 0.0734, 0.25], ["O", "8f", 0.0122, 0.2965, 0.9679], ["O", "8f", 0.2461, 0.4715, 0.3687]], "relaxed_in": "r²SCAN+U (U = 1 eV on Np)", "starting_structure": "a calculated one from the Alexandria database"}, "ground_state": {"method": "r²SCAN+U", "program": "dft", "energy_above_hull_meV_per_atom": 20, "magnetic_order": "antiferromagnetic"}, "notes_on_the_results": {"notes": ["In the calculated order, spins are parallel out to 3.84 Å, and opposed in half of the Np–Np pairs at 5.17 Å and in half at 5.46 Å. The real crystal's pattern can be another.", "It isn't an altermagnet, since a translation takes one spin's atoms to the other's, which makes the two spins' bands the same at every k-point. None of the orders that were searched is one.", "The remaining notes are on the crystal's structure and ground state.", "An order of the f orbitals shifts atoms by up to 0.03 Å, which is averaged out in the structure that is given."]}}